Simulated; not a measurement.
{"formula": "InTe", "space_group": "I4/mcm", "property": "electric field gradients and quadrupole couplings", "method": {"name": "r²SCAN+rVV10", "program": "dft", "known_error": "In our tests on 74 crystals, 83 quadrupole couplings of various elements lay typically 10% from the measured ones, and within 25% four times in five, though small ones can be far off."}, "notes": ["The gradients are for atoms at rest. Vzz is the tensor's principal value of largest size. A coupling is the size of eQVzz/h, for the isotope's tabulated quadrupole moment Q (Stone, IAEA, INDC(NDS)-0833, 2021). A site's number counts its element's sites in the structure's order.", "Spin–orbit coupling is left out, which can move the gradients at and beside In and Te. In our tests it moved some heavy elements' by next to nothing, and Bi's in Bi₂Se₃ by over half.", "The remaining notes are on the crystal's structure and ground state.", "A real form can lie above another if it is made at high pressure or temperature. DFT can also misrank two forms, as r²SCAN puts rutile above anatase, and hcp Co above bcc."], "caution": "Some of these results are doubtful; see the notes after them.", "structure": {"cell": {"a": 8.464, "c": 7.158}, "sites": [["In", "4a", 0, 0, 0.25], ["In", "4b", 0, 0.5, 0.25], ["Te", "8h", 0.1827, 0.6827, 0]], "relaxed_in": "r²SCAN+rVV10", "starting_structure": "a calculated one from the Materials Project"}, "values": {"sites": {"In1": {"Vzz_1e21_V_per_m2": 0.79, "asymmetry": 0.0, "Vzz_axis": "along c (towards a neighbouring In)", "isotope": "115In", "quadrupole_coupling_size_MHz": 14.8, "highest_NQR_line_MHz": 2.46}, "In2": {"Vzz_1e21_V_per_m2": -1.02, "asymmetry": 0.0, "Vzz_axis": "along c", "isotope": "115In", "quadrupole_coupling_size_MHz": 19.1, "highest_NQR_line_MHz": 3.18}, "Te": {"Vzz_1e21_V_per_m2": -25.7, "asymmetry": 0.45}}}, "ground_state": {"method": "r²SCAN+rVV10", "program": "dft", "energy_above_hull_meV_per_atom": 67, "magnetic_order": "none"}, "notes_on_the_results": {"notes": ["By Löwdin's projections, In1's p orbital along the axis of Vzz holds 0.38 electrons, and the two across it 0.37 each on average; In2's p orbital along the axis of Vzz holds 0.56 electrons, and the two across it 0.58 each on average. These counts move charge from anions to cations, so they compare only between sites with like neighbours, and to about 0.03 electron. So small an imbalance says little about the gradient.", "At Te, a coarser mesh of k-points may change the gradient by up to a quarter, or by 0.04 × 10²¹ V/m² where it is small.", "The remaining notes are on the crystal's structure and ground state.", "The crystal lies 67 meV per atom above another structure of this formula, one built by analogy with a form of InSe, in space group R3m.", "The ground state's bands, in r²SCAN+rVV10, touch or overlap only slightly, and that functional can close a real gap."]}, "run_times": {"this_property": ["r²SCAN+rVV10 single point with electric field gradients, 2 runs (8 atoms): 7 s (1,536 k-points) and 16 s (9×9×9 k-mesh) on 16 vCPUs.", "r²SCAN+rVV10 single point (8 atoms, 7×7×7 k-mesh): 14 s on 4 vCPUs (AMD EPYC).", "Together these used 7.1 vCPU-minutes."]}}